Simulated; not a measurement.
{"formula": "MgNbMoO6", "space_group": "P4_2nm", "property": "Bader charges", "method": {"name": "r²SCAN+U (U = 2.7 eV on Mo), with Bader's analysis of the density", "program": "our DFT code", "known_error": "In our tests on over 100 crystals, our DFT code's and VASP's mean charges of an element differed by 0.01 e in the median, and by about 0.3 e at most, in perchlorates, where our DFT code's match a calculation with all the electrons."}, "notes": ["A Bader charge is not an oxidation state: in a salt it's usually smaller, and in an alloy it also counts how the atoms share the space.", "Our own script averages the atoms' charges, and gives any maximum of the density on a bond between two like atoms of a non-metal or metalloid to those atoms.", "The remaining notes are on the crystal's structure and ground state.", "The gap in r²SCAN+U may be too narrow, but a U on Mo or W can also open a gap in a crystal that is really a metal.", "r²SCAN+U can choose the wrong magnetic order, or give one to a crystal that really has none.", "A U can give moments to a compound with one d electron that really has none, as it does the metal SrVO₃, and VO₂, whose ions really pair."], "caution": "The crystal's structure or ground state is in some doubt; see the notes after the results.", "structure": {"cell": {"a": 4.653, "c": 9.337}, "sites": [["Mg", "2a", 0, 0, 0], ["Nb", "2a", 0, 0, 0.3415], ["Mo", "2a", 0, 0, 0.6679], ["O", "4c", 0.1928, 0.1928, 0.4974], ["O", "4c", 0.2035, 0.2035, 0.8252], ["O", "4c", 0.2116, 0.2116, 0.1734]], "relaxed_in": "r²SCAN+U (U = 2.7 eV on Mo)", "starting_structure": "a calculated one from the Alexandria database"}, "values": {"mean_charges_e": {"Mg": 1.77, "Nb": 2.91, "Mo": 2.7, "O": -1.23}, "mean_basin_volumes_Å3": {"Mg": 4.7, "Nb": 9.0, "Mo": 9.4, "O": 13.0}}, "ground_state": {"method": "r²SCAN+U", "program": "our DFT code", "energy_above_hull_meV_per_atom": 55, "magnetic_order": "ferromagnetic", "kind_of_order_is_decided_in_this_method": false}, "notes_on_the_results": {"notes": ["The remaining notes are on the crystal's structure and ground state.", "The magnetic order is undecided, since the lowest states are too close to rank with confidence.", "The gap depends on the order: in r²SCAN+U and on the same k-points, another state, with opposed spins and no net moment, has a gap that is 0.22 eV wider."]}, "run_times": {"this_property": ["Our DFT code, r²SCAN+U single point with Bader charges (18 atoms, 196 k-points, spin-polarised): 67 s on 4 vCPUs (AMD EPYC)."]}}